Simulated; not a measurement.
{"formula": "Sc2Ti3Ge4", "space_group": "P2_1/c", "property": "electric field gradients and quadrupole couplings", "method": {"name": "r²SCAN", "program": "dft", "known_error": "In our tests on 74 crystals, none a known magnet or with a U, 83 quadrupole couplings lay typically 10% from the measured ones, but small ones can be far off, and in four salts with nearly degenerate d orbitals Fe's Mössbauer splittings were mostly 1.6 to 3 times too large."}, "notes": ["The gradients are for atoms at rest. Vzz is the tensor's principal value of largest size. A coupling is the size of eQVzz/h, for the isotope's tabulated quadrupole moment Q (Stone, IAEA, INDC(NDS)-0833, 2021). A site's number counts its element's sites in the structure's order.", "The gradients are those of the magnetic state, whose order, uneven filling of the orbitals or slight distortion can give a site a gradient or an asymmetry that the structure's symmetry forbids. Where it makes a site's atoms differ, the largest is given. An NQR line leaves out the hyperfine field of that order, which would split it."], "caution": "Some of these results are doubtful; see the notes after them.", "structure": {"cell": {"a": 6.981, "b": 6.984, "c": 6.785, "beta": 109.83}, "sites": [["Sc", "4e", 0.3106, 0.1733, 0.44], ["Ti", "2a", 0, 0, 0], ["Ti", "4e", 0.2476, 0.6748, 0.2543], ["Ge", "4e", 0.0113, 0.1328, 0.6375], ["Ge", "4e", 0.4185, 0.5362, 0.6514]], "relaxed_in": "r²SCAN", "starting_structure": "a calculated one from the Alexandria database"}, "values": {"sites": {"Sc": {"Vzz_1e21_V_per_m2": -0.94, "asymmetry": 0.78, "Vzz_axis": "at 62° to its shortest bond (to Ge)", "isotope": "45Sc", "quadrupole_coupling_size_MHz": 5.02, "highest_NQR_line_MHz": 1.01}, "Ti1": {"Vzz_1e21_V_per_m2": 2.27, "asymmetry": 0.31, "isotope": "49Ti", "quadrupole_coupling_size_MHz": 13.6, "highest_NQR_line_MHz": 2.88}, "Ti2": {"Vzz_1e21_V_per_m2": 1.53, "asymmetry": 0.17, "isotope": "49Ti", "quadrupole_coupling_size_MHz": 9.16, "highest_NQR_line_MHz": 1.96}, "Ge1": {"Vzz_1e21_V_per_m2": 7.78, "asymmetry": 0.56, "isotope": "73Ge", "quadrupole_coupling_size_MHz": 36.9, "highest_NQR_line_MHz": 5.99}, "Ge2": {"Vzz_1e21_V_per_m2": 7.52, "asymmetry": 0.94, "isotope": "73Ge", "quadrupole_coupling_size_MHz": 35.6, "highest_NQR_line_MHz": 5.49}}}, "ground_state": {"method": "r²SCAN", "program": "dft", "energy_above_hull_meV_per_atom": 0, "magnetic_order": "ferromagnetic"}, "notes_on_the_results": {"notes": ["At Ti1, Ti2, Ge1 and Ge2, a coarser mesh of k-points may change the gradient by up to a quarter, or by 0.04 × 10²¹ V/m² where it is small.", "Where the asymmetry is near 1, Vzz's sign and axis say little.", "The remaining notes are on the crystal's structure and ground state.", "DFT often gives a metal weak moments that the real one lacks, so this one's may not be real."]}, "run_times": {"this_property": ["r²SCAN single point with electric field gradients, 2 runs (18 atoms, spin-polarised): 1.7 min (280 k-points) and 3.2 min (630 k-points) on 16 vCPUs (AMD EPYC)."]}}